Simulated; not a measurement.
{"material": "amorphous SiO₂/largely crystalline HfO₂ with an oxide layer of 75% Ca and 25% La", "family": "dipole layers between amorphous silica and largely crystalline hafnia", "design": {"dopant": "La", "codopant": "Ca", "share": 75}, "added_cations_1e14_per_cm2": {"Ca": 5.44, "La": 1.81}, "method": "Learned potentials made this structure. NEP89 quenched the two films, and PET-MAD relaxed them, and then, with every mass set to 25 u, melted the middle of the stack at 5000 K, held it at 3200 K for 4.5 ps, cooled it to 1400 K in 9 ps and then to 100 K, and relaxed it. r²SCAN at 500 eV (PAW, Γ point, dipole correction) then relaxed it for up to 12 steps, towards 0.12 eV/Å. Atoms tagged 0 stayed where the potentials put them, and those tagged 2 moved as one body. The undoped stacks' and crystalline oxides' values were calculated beforehand in the DFT code, with the same PAW files. A threshold shift is the vacuum step of a blank, which is the same stack with a layer of HfO₂, less this stack's.", "check_against_measurements": "This method missed its check: for six elements, differences between mean shifts were 0.32 V off, where 0.25 was allowed and predicting no change gives 0.44. That supports a large change's direction, and not its size. The other quantities are unchecked. No measured shift was compared for Ca.", "limits": "There is no silicon channel, gate metal or fixed charge, and the layer was put at the interface by hand. The potentials have no explicit long-range electrostatics. PET-MAD's energies favour large dipoles more than r²SCAN's do, so it probably exaggerates differences between layers. The slab's free faces can set its gap. The melt's height is fixed by an assumed volume for each oxide, which the added thickness mostly repeats.", "note": "This is one small glass. Its step scatters from glass to glass by 0.6 to 1.2 V, depending on the layer, so only the mean of many is a prediction. A state's shares are as the DFT code divides it among the atoms, and another division would give other shares.", "zero_of_the_shifts": "The blank only adds HfO₂ to HfO₂, which should shift nothing, yet its vacuum step lies 0.26 ± 0.05 V from that of the stack with no layer, for an unknown cause. So the zero of these shifts is unsure by about that much, and those from the blank were mostly more negative than the measured ones.", "threshold_shift_of_all_cells_V": {"mean": -0.811, "standard_error": 0.077, "cells": 128, "mean_from_the_stack_with_no_layer": -0.547}, "r2SCAN": {"vacuum_step_hafnia_less_silica_eV": -0.911, "slab_gap_eV": 4.218, "highest_filled_state_shares": {"Si": 0.0, "O": 0.95, "Hf": 0.05, "La": 0.0, "Ca": 0.0}, "lowest_empty_state_shares": {"Si": 0.01, "O": 0.4, "Hf": 0.58, "La": 0.0, "Ca": 0.01}, "threshold_shift_V": -1.231, "largest_force_left_eV_per_angstrom": 0.084, "dopants": {"Ca": {"effective_coordination_number": 5.19, "oxygen_bond_angstrom": 2.375, "share_of_its_oxygens_on_Si": 0.7, "share_of_its_oxygens_on_Hf": 0.43}, "La": {"effective_coordination_number": 4.9, "oxygen_bond_angstrom": 2.431, "share_of_its_oxygens_on_Si": 0.6, "share_of_its_oxygens_on_Hf": 0.5}}, "Si_O_Si_bridges": 39, "oxygens_on_one_Si": 18, "O_O_bonds": 0}, "structure_from_the_learned_potentials": {"cell_angstrom": [10.5, 10.5, 29.0], "elements": "Si Si O O O Si O Si Si O O Si O O Si O O O O O O Si O O Si Si Si Si O O O Si O O O O Si O Si O O O O O Si O O O Si O O Si O Si O O Si O O O Si O Si O O O O O Si O Si O Hf O Hf O O O O O O O O O Hf Hf Hf Hf O O O O O O O Hf Hf Hf O O O O O Hf Hf O O O O Hf O Hf O O O Hf O Hf Hf O Hf O O Hf O O O O Hf Hf Hf O Hf O O O O O Hf O Hf O O O O O La O Ca O Ca Ca O Ca O Ca O O O La Ca", "tags": "11010011101110000100101101000010011000100000001101111100010111110011101111111111112121212122211211222122222122221212212212121221212111212111122211111111111111111", "positions_angstrom": [[6.991, 1.728, 11.456], [5.71, 7.518, 9.559], [6.332, 1.3, 5.249], [2.877, 6.74, 15.136], [5.314, 8.679, 8.457], [4.929, 1.329, 6.103], [5.632, 2.065, 10.662], [8.489, 4.218, 10.582], [0.429, 10.242, 14.925], [9.841, 3.925, 6.976], [7.478, 5.072, 11.453], [8.551, 1.015, 16.064], [2.083, 5.36, 10.04], [1.359, 10.039, 5.496], [8.41, 9.022, 7.444], [3.289, 8.158, 5.676], [5.456, 6.79, 6.473], [10.004, 4.805, 10.793], [3.045, 9.826, 7.689], [9.927, 9.384, 7.014], [4.452, 6.601, 10.074], [8.284, 3.799, 7.438], [2.997, 2.057, 9.923], [4.648, 7.492, 13.224], [10.483, 0.13, 6.141], [9.19, 8.48, 13.164], [7.74, 1.018, 6.024], [6.879, 6.454, 7.167], [4.402, 2.863, 6.183], [0.426, 1.409, 7.011], [0.638, 0.85, 10.738], [3.821, 6.833, 6.455], [3.861, 0.31, 5.413], [6.573, 3.221, 15.441], [1.512, 9.119, 15.203], [8.003, 7.577, 6.838], [0.567, 2.962, 7.403], [3.082, 6.84, 7.934], [1.379, 2.13, 10.201], [7.867, 2.301, 7.01], [8.279, 9.181, 9.036], [9.19, 0.723, 5.27], [6.716, 6.516, 8.786], [3.444, 5.372, 5.829], [4.472, 10.071, 8.462], [1.948, 3.514, 6.828], [4.541, 8.676, 15.522], [4.359, 10.361, 10.018], [2.856, 9.693, 6.059], [4.816, 3.664, 13.668], [6.789, 1.808, 13.075], [3.369, 5.776, 9.135], [6.542, 8.241, 10.772], [5.755, 2.478, 14.213], [8.104, 3.951, 9.03], [0.556, 2.949, 9.021], [3.469, 4.04, 6.778], [7.66, 8.25, 13.612], [7.447, 10.14, 6.806], [8.346, 2.623, 11.181], [4.454, 7.22, 14.802], [3.826, 0.931, 12.284], [1.081, 4.809, 11.256], [1.34, 3.178, 11.537], [3.98, 4.497, 8.284], [5.157, 0.792, 7.637], [1.453, 5.524, 12.614], [7.47, 0.177, 11.193], [4.159, 1.277, 10.784], [7.414, 4.981, 6.742], [7.879, 9.191, 10.595], [9.114, 8.701, 11.516], [7.587, 9.196, 19.552], [9.244, 8.08, 20.174], [7.597, 6.014, 19.419], [2.115, 3.547, 15.583], [2.769, 0.504, 19.849], [8.996, 0.287, 19.688], [4.847, 1.269, 14.763], [10.305, 4.085, 17.093], [0.756, 9.344, 18.906], [9.68, 5.623, 19.382], [2.304, 9.614, 23.742], [5.862, 2.652, 20.083], [2.302, 2.93, 22.216], [0.672, 2.429, 16.238], [5.801, 8.179, 22.222], [7.652, 1.86, 19.422], [4.052, 6.776, 21.736], [8.234, 1.895, 17.428], [9.303, 9.61, 23.747], [7.551, 9.298, 21.929], [2.301, 1.554, 23.689], [7.47, 7.648, 18.346], [7.347, 0.174, 15.519], [4.054, 0.265, 23.314], [0.626, 0.589, 19.662], [0.441, 4.01, 19.209], [2.302, 6.804, 23.692], [0.552, 9.297, 21.926], [0.555, 6.777, 21.735], [0.822, 1.925, 18.152], [0.552, 4.048, 21.924], [5.802, 2.931, 22.217], [7.553, 0.263, 23.315], [2.3, 4.362, 23.743], [7.55, 6.778, 21.736], [3.873, 4.24, 18.71], [4.051, 1.526, 21.733], [7.552, 5.514, 23.315], [0.554, 1.526, 21.731], [9.302, 2.93, 22.216], [9.38, 2.925, 20.052], [5.803, 4.359, 23.746], [5.691, 8.627, 20.165], [4.052, 5.514, 23.317], [7.553, 1.526, 21.732], [8.231, 3.949, 16.389], [0.553, 5.513, 23.314], [9.302, 6.801, 23.689], [3.926, 2.357, 19.425], [4.052, 4.048, 21.928], [3.568, 9.588, 17.715], [9.302, 8.18, 22.22], [2.555, 7.95, 20.094], [4.055, 9.3, 21.925], [9.302, 1.55, 23.685], [1.095, 1.183, 14.493], [2.303, 8.18, 22.219], [3.851, 9.382, 19.605], [0.553, 0.265, 23.312], [0.937, 7.16, 17.334], [3.815, 5.998, 19.626], [1.717, 5.559, 19.532], [5.802, 9.608, 23.751], [4.242, 2.009, 17.561], [9.303, 4.36, 23.744], [2.059, 2.975, 20.142], [2.629, 8.114, 16.74], [6.51, 0.253, 18.81], [0.524, 7.293, 19.341], [5.803, 1.548, 23.684], [7.553, 4.048, 21.926], [5.799, 6.799, 23.692], [9.24, 2.332, 15.235], [9.854, 9.951, 13.696], [4.287, 4.236, 16.464], [10.285, 7.421, 13.614], [10.013, 1.436, 12.463], [8.606, 5.354, 15.101], [2.884, 2.47, 13.562], [5.313, 0.214, 16.724], [5.444, 6.061, 15.33], [5.759, 9.788, 13.703], [5.746, 5.746, 19.953], [2.091, 7.544, 13.058], [3.792, 6.852, 17.857], [10.008, 0.182, 16.238], [7.42, 4.514, 18.08], [6.92, 5.957, 13.461], [0.311, 5.963, 15.345]]}, "structure_after_r2SCAN": {"cell_angstrom": [10.5, 10.5, 29.0], "elements": "Si Si O O O Si O Si Si O O Si O O Si O O O O O O Si O O Si Si Si Si O O O Si O O O O Si O Si O O O O O Si O O O Si O O Si O Si O O Si O O O Si O Si O O O O O Si O Si O Hf O Hf O O O O O O O O O Hf Hf Hf Hf O O O O O O O Hf Hf Hf O O O O O Hf Hf O O O O Hf O Hf O O O Hf O Hf Hf O Hf O O Hf O O O O Hf Hf Hf O Hf O O O O O Hf O Hf O O O O O La O Ca O Ca Ca O Ca O Ca O O O La Ca", "tags": "11010011101110000100101101000010011000100000001101111100010111110011101111111111112121212122211211222122222122221212212212121221212111212111122211111111111111111", "positions_angstrom": [[6.879, 1.822, 11.38], [5.707, 7.516, 9.554], [6.332, 1.3, 5.249], [2.653, 7.143, 15.096], [5.314, 8.679, 8.457], [4.929, 1.329, 6.103], [5.544, 2.145, 10.549], [8.41, 4.331, 10.568], [0.15, 10.64, 14.851], [9.841, 3.925, 6.976], [7.412, 5.233, 11.391], [8.283, 1.452, 15.968], [2.038, 5.4, 9.963], [1.359, 10.039, 5.496], [8.41, 9.022, 7.444], [3.289, 8.158, 5.676], [5.456, 6.79, 6.473], [9.943, 4.871, 10.743], [3.045, 9.826, 7.689], [9.927, 9.384, 7.014], [4.456, 6.593, 10.069], [8.284, 3.799, 7.438], [2.93, 2.089, 9.941], [4.459, 7.821, 13.192], [10.483, 0.13, 6.141], [9.03, 8.763, 13.153], [7.74, 1.018, 6.024], [6.879, 6.454, 7.167], [4.402, 2.863, 6.183], [0.426, 1.409, 7.011], [0.586, 0.98, 10.892], [3.821, 6.833, 6.455], [3.861, 0.31, 5.413], [6.423, 3.677, 15.138], [1.272, 9.56, 15.1], [8.003, 7.577, 6.838], [0.567, 2.962, 7.403], [3.082, 6.84, 7.934], [1.334, 2.209, 10.257], [7.867, 2.301, 7.01], [8.279, 9.181, 9.036], [9.19, 0.723, 5.27], [6.716, 6.516, 8.786], [3.444, 5.372, 5.829], [4.472, 10.071, 8.462], [1.948, 3.514, 6.828], [4.347, 9.035, 15.479], [4.3, 10.39, 10.011], [2.856, 9.693, 6.059], [4.74, 3.976, 13.249], [6.59, 1.922, 12.989], [3.368, 5.778, 9.127], [6.514, 8.265, 10.764], [5.602, 2.843, 13.985], [8.104, 3.951, 9.03], [0.556, 2.949, 9.021], [3.469, 4.04, 6.778], [7.492, 8.522, 13.548], [7.447, 10.14, 6.806], [8.222, 2.751, 11.192], [4.239, 7.571, 14.775], [3.836, 1.012, 12.29], [1.02, 4.955, 11.195], [1.313, 3.341, 11.532], [3.98, 4.497, 8.284], [5.157, 0.792, 7.637], [1.33, 5.8, 12.484], [7.339, 0.272, 11.096], [4.111, 1.319, 10.765], [7.414, 4.981, 6.742], [7.807, 9.278, 10.572], [9.048, 8.859, 11.502], [7.176, 9.67, 19.41], [8.828, 8.572, 20.024], [7.173, 6.463, 19.205], [1.94, 3.838, 15.463], [2.38, 0.926, 19.684], [8.602, 0.786, 19.619], [4.589, 1.846, 14.744], [10.037, 4.541, 16.915], [0.304, 9.828, 18.734], [9.27, 6.112, 19.155], [1.859, 10.142, 23.594], [5.445, 3.126, 19.942], [1.856, 3.458, 22.069], [0.419, 2.843, 16.122], [5.356, 8.707, 22.075], [7.264, 2.325, 19.297], [3.607, 7.304, 21.589], [7.948, 2.378, 17.294], [8.858, 10.138, 23.599], [7.106, 9.826, 21.782], [1.856, 2.082, 23.541], [7.033, 8.121, 18.199], [7.082, 0.592, 15.44], [3.609, 0.793, 23.166], [0.243, 1.038, 19.545], [0.045, 4.491, 19.068], [1.857, 7.332, 23.544], [0.107, 9.826, 21.779], [0.11, 7.305, 21.588], [0.463, 2.391, 18.042], [0.107, 4.576, 21.776], [5.357, 3.459, 22.069], [7.108, 0.792, 23.167], [1.855, 4.891, 23.596], [7.105, 7.306, 21.588], [3.449, 4.711, 18.51], [3.606, 2.055, 21.585], [7.107, 6.042, 23.168], [0.109, 2.054, 21.583], [8.857, 3.458, 22.069], [8.937, 3.469, 19.896], [5.358, 4.887, 23.598], [5.264, 9.165, 20.013], [3.607, 6.042, 23.17], [7.108, 2.054, 21.584], [7.987, 4.397, 16.218], [0.108, 6.042, 23.167], [8.858, 7.329, 23.542], [3.51, 2.801, 19.328], [3.607, 4.576, 21.781], [3.09, 10.21, 17.485], [8.857, 8.708, 22.073], [2.014, 8.465, 20.023], [3.61, 9.828, 21.778], [8.857, 2.078, 23.538], [0.832, 1.562, 14.391], [1.858, 8.708, 22.072], [3.401, 9.726, 19.352], [0.108, 0.793, 23.165], [0.675, 7.626, 17.222], [3.408, 6.43, 19.559], [1.313, 6.035, 19.409], [5.356, 10.136, 23.603], [4.0, 2.397, 17.513], [8.858, 4.889, 23.596], [1.651, 3.467, 20.008], [2.334, 8.603, 16.596], [6.202, 0.732, 18.598], [0.112, 7.789, 19.211], [5.358, 2.076, 23.536], [7.108, 4.576, 21.779], [5.354, 7.327, 23.544], [8.996, 2.729, 15.096], [9.579, 10.294, 13.645], [4.123, 4.417, 16.333], [10.188, 7.79, 13.63], [9.895, 1.799, 12.495], [8.367, 5.765, 14.911], [2.774, 2.682, 13.467], [5.009, 0.61, 16.608], [5.186, 6.378, 15.292], [5.63, 10.074, 13.654], [5.348, 6.158, 19.823], [1.909, 7.835, 12.93], [3.488, 7.732, 18.094], [9.737, 0.605, 16.157], [6.999, 5.015, 17.808], [6.602, 6.203, 13.31], [0.061, 6.379, 15.338]]}, "run_times": ["melt and quench of 2 cells with the learned potential PET-MAD, 64 runs (161 atoms): 1,942 to 5,912 s each on 4 vCPUs (AMD EPYC, Intel Xeon).", "r²SCAN relaxation, 128 runs (161 atoms): 113 to 760 s each on 16 vCPUs (AMD EPYC, Intel Xeon).", "HSE06 single point, 4 runs (161 atoms): 579 to 783 s each on 16 vCPUs (AMD EPYC, Intel Xeon)."]}